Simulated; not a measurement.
{"formula": "ScNi4Pd", "space_group": "F-43m", "property": "relaxed structure and formation energy", "method": {"name": "r²SCAN", "program": "dft", "known_error": "On magnetic metals in our tests, it missed measured formation enthalpies by 0.08 eV per atom and volumes by 2% on average. Its competing phases and elements may have used any of our builds. Put on one zero, their energies agreed within 0.13 meV per atom in nine of ten, but about one magnetic run in fifty ended in another state."}, "notes": ["A learned potential took the relaxation's first steps, and DFT finished it. No distortion of lower symmetry was looked for, except any that an order of spins or orbitals brings, so the crystal may be unstable against one.", "The hull is built from a list of measured and predicted phases of these elements, in the same method. Most of those were relaxed by a learned potential and then loosely by DFT, which in a few left the potential's cell as it was.", "In our tests the cohesive energies of 22 transition metals missed by 0.4 eV per atom on average, and a compound carries its elements' errors in proportion.", "The states at the Fermi level are averaged over about 0.1 eV.", "The formation energy is relative to hcp Sc (ferromagnetic in r²SCAN, unlike the real metal; the moments lower that metal by about 40 meV per Sc atom), ferromagnetic fcc Ni and fcc Pd (ferromagnetic in r²SCAN, unlike the real metal; the moments lower that metal by about 10 meV per Pd atom).", "Our list of phases has no other structure of this formula, so none was compared.", "r²SCAN can give a metal moments that are too large, or that the real one lacks, and can choose the wrong order."], "values": {"formation_energy_eV_per_atom": -0.358, "energy_above_hull_meV_per_atom": 18, "cohesive_energy_eV_per_atom": 4.81, "band_gap_eV": 0.0, "states_at_fermi_level_per_eV_per_atom": 0.87, "unenhanced_sommerfeld_coefficient_mJ_per_K2_per_mol_of_atoms": 2.04, "density_g_per_cm3": 8.45, "volume_Å3_per_atom": 12.65, "magnetic_order": "ferromagnetic", "kind_of_order_is_decided_in_this_method": true, "net_moment_μB_per_formula_unit": 1.81, "dimensions_of_bonding": 3, "is_polar": false, "nearest_neighbours_Å": {"Ni–Ni": 2.36, "Ni–Pd": 2.78, "Sc–Ni": 2.79}, "neighbours": {"Sc": "12 Ni at 2.79 Å and 4 Pd at 2.91 Å", "Ni": "6 Ni (3 at 2.36 and 3 at 2.39 Å), 3 Pd at 2.78 Å and 3 Sc at 2.79 Å [icosahedron]", "Pd": "12 Ni at 2.78 Å and 4 Sc at 2.91 Å"}, "lowest_mixture_of_other_formulas": [{"formula": "ScNi4", "space_group": "C2/m", "share_of_atoms": 0.556, "formation_energy_eV_per_atom": -0.329, "structure_is_by_analogy": true}, {"formula": "ScPd3", "space_group": "Pm-3m", "share_of_atoms": 0.222, "formation_energy_eV_per_atom": -0.867, "structure_is_from": "the Materials Project"}, {"formula": "Ni", "share_of_atoms": 0.222}], "energy_above_that_mixture_meV_per_atom": 18}, "structure": {"cell": {"a": 6.721}, "sites": [["Sc", "4a", 0, 0, 0], ["Ni", "16e", 0.6243, 0.6243, 0.6243], ["Pd", "4c", 0.25, 0.25, 0.25]], "relaxed_in": "r²SCAN", "before_relaxation": {"source": "a calculated one from the Open Quantum Materials Database", "space_group": "F-43m", "cell": {"a": 6.763}, "sites": [["Sc", "4a", 0, 0, 0], ["Ni", "16e", 0.6247, 0.6247, 0.6247], ["Pd", "4c", 0.25, 0.25, 0.25]]}}, "notes_on_the_results": {"notes": ["The relaxed crystal is itself among the listed phases, one from OQMD."]}, "run_times": {"relaxation_and_ground_state": ["The learned potential PET-OMat, first guess at the structure, which DFT may not use (6 atoms): 6 s on 4 vCPUs (AMD EPYC).", "r²SCAN single point, 8 runs: from 6 s (6 atoms, 432 k-points, light settings) to 44 s (12 atoms, 216 k-points, spin-polarised, light settings) on 4 vCPUs (AMD EPYC), summing to 2.2 min.", "r²SCAN relaxation, 2 runs (6 atoms, 8×8×8 k-mesh): 9 s (5 steps) and 16 s (spin-polarised, 4 steps) on 4 vCPUs (AMD EPYC).", "r²SCAN single point, 4 runs (spin-polarised, light settings): from 1.9 min (6 atoms, 432 k-points) to 5.2 min (12 atoms, 256 k-points) on 4 vCPUs (AMD EPYC), summing to 14 min.", "r²SCAN single point (12 atoms, 256 k-points, spin-polarised, light settings): 1.9 min on 16 vCPUs (AMD EPYC).", "r²SCAN single point with band energies (6 atoms, 11×11×11 k-mesh, bands at 108 k-points, spin-polarised): 28 s on 4 vCPUs (AMD EPYC).", "Together these used 1.7 vCPU-hours."]}}